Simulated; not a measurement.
{"formula": "Ca3Pt2Ge4", "space_group": "C2/m", "property": "relaxed structure and formation energy", "method": {"name": "r²SCAN", "program": "dft", "known_error": "On alloys and other crystals with few anions or none in our tests, it missed measured formation enthalpies by 0.05 eV per atom and volumes by 1.5% on average. Its competing phases and elements may have used any of our builds. Put on one zero, their energies agreed within 0.13 meV per atom in nine of ten, but about one magnetic run in fifty ended in another state."}, "notes": ["A learned potential took the relaxation's first steps, and DFT finished it. No distortion of lower symmetry was looked for, except any that an order of spins or orbitals brings, so the crystal may be unstable against one.", "The values with spin–orbit coupling rest on a further run, with no atom moved. All the others leave it out.", "The hull is built from a list of measured and predicted phases of these elements, in the same method. Most of those were relaxed by a learned potential and then loosely by DFT, which in a few left the potential's cell as it was.", "In our tests the cohesive energies of 22 transition metals missed by 0.4 eV per atom on average, and a compound carries its elements' errors in proportion.", "The states at the Fermi level are averaged over about 0.1 eV.", "A label such as Ca1 counts that element's sites, in the structure's order.", "The formation energy is relative to fcc Ca, fcc Pt and diamond Ge.", "Our list of phases has no other structure of this formula, so none was compared."], "structure": {"cell": {"a": 10.674, "b": 4.368, "c": 8.526, "beta": 107.03}, "sites": [["Ca", "2a", 0, 0, 0], ["Ca", "4i", 0.3752, 0, 0.3096], ["Pt", "4i", 0.3363, 0, 0.6778], ["Ge", "4i", 0.1136, 0, 0.4251], ["Ge", "4i", 0.2833, 0, 0.9366]], "relaxed_in": "r²SCAN", "before_relaxation": {"source": "a calculated one from the Alexandria database", "space_group": "C2/m", "cell": {"a": 10.69, "b": 4.404, "c": 8.603, "beta": 107.03}, "sites": [["Ca", "2a", 0, 0, 0], ["Ca", "4i", 0.3736, 0, 0.3095], ["Pt", "4i", 0.3373, 0, 0.6779], ["Ge", "4i", 0.1109, 0, 0.4268], ["Ge", "4i", 0.284, 0, 0.937]]}}, "values": {"formation_energy_eV_per_atom": -0.837, "energy_above_hull_meV_per_atom": 34, "cohesive_energy_eV_per_atom": 4.52, "band_gap_eV": 0.0, "states_at_fermi_level_per_eV_per_atom": 0.38, "unenhanced_sommerfeld_coefficient_mJ_per_K2_per_mol_of_atoms": 0.89, "density_g_per_cm3": 7.0, "volume_Å3_per_atom": 21.12, "magnetic_order": "none", "formation_energy_with_spin_orbit_eV_per_atom": -0.827, "band_gap_with_spin_orbit_eV": 0.0, "states_at_fermi_level_with_spin_orbit_per_eV_per_atom": 0.37, "dimensions_of_bonding": 3, "is_polar": false, "nearest_neighbours_Å": {"Pt–Ge": 2.43, "Ca–Ge": 3.04}, "neighbours": {"Ca1": "8 Ge (4 at 3.11, 2 at 3.22 and 2 at 3.47 Å) and 4 Pt at 3.54 Å", "Ca2": "8 Ge at 3.04 to 3.28 Å, 4 Pt (1 at 3.05, 2 at 3.17 and 1 at 3.28 Å) and 1 Ca at 3.55 Å", "Pt": "4 Ge (1 at 2.43, 2 at 2.47 and 1 at 2.70 Å) and 6 Ca at 3.05 to 3.54 Å", "Ge1": "3 Pt (2 at 2.47 and 1 at 2.70 Å), 1 Ge at 3.05 Å and 6 Ca at 3.12 to 3.47 Å", "Ge2": "1 Pt at 2.43 Å, 2 Ge at 2.63 Å and 6 Ca at 3.04 to 3.22 Å"}, "shortest_distances_of_other_pairs_Å": {"Pt–Pt": 3.75}, "lowest_mixture_of_other_formulas": [{"formula": "Ca2PtGe3", "space_group": "P6/mmm", "share_of_atoms": 0.667, "formation_energy_eV_per_atom": -0.817, "structure_is_from": "OQMD"}, {"formula": "CaPtGe", "space_group": "Pnma", "share_of_atoms": 0.333, "formation_energy_eV_per_atom": -0.979, "structure_is_from": "the Materials Project"}], "energy_above_that_mixture_meV_per_atom": 34}, "notes_on_the_results": {"notes": ["The relaxed crystal is itself among the listed phases, one from Alexandria.", "No lower state came from starting with parallel or opposed spins."]}, "run_times": {"relaxation_and_ground_state": ["The learned potential PET-MAD, first guess at the structure, which DFT may not use (9 atoms): 15 s on 4 vCPUs (AMD EPYC).", "r²SCAN single point, 3 runs (9 atoms): from 9 s (60 k-points, spin-polarised) to 11 s (192 k-points, light settings) on 4 vCPUs (AMD EPYC), summing to 31 s.", "r²SCAN single point, 8 runs: from 8 s (9 atoms, 192 k-points, spin-polarised, light settings) to 15 s (18 atoms, 96 k-points, spin-polarised, light settings) on 16 vCPUs (AMD EPYC), summing to 91 s.", "r²SCAN relaxation (9 atoms, 240 k-points, 5 steps): 13 s on 16 vCPUs (AMD EPYC).", "r²SCAN single point with band energies (9 atoms, 240 k-points, bands at 346 k-points): 20 s on 16 vCPUs (AMD EPYC).", "r²SCAN single point with density of states (9 atoms, 98 k-points, 784-point k-mesh for the density of states): 13 s on 16 vCPUs (AMD EPYC).", "r²SCAN+SOC single point with density of states (9 atoms, 98 k-points, 784-point k-mesh for the density of states): 35 s on 16 vCPUs (AMD EPYC).", "Together these used 49 vCPU-minutes."]}}